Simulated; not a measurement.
{"formula": "BPO4", "space_group": "I-4", "property": "point defect", "of": {"defect": "Si on B's site"}, "method": {"name": "HSE06 supercell at one k-point, with the atoms held where r²SCAN left them after a search in PBEsol, and corrected for its size", "program": "VASP 6.6.1, with our DFT code for the band gap and the permittivities, and pydefect 0.10.1 for the correction", "known_error": "Twenty donors' levels were 0.13 eV from measured ones on average, but the eight deeper than 0.1 eV were 0.3 off and the worst 1.2."}, "notes": ["Charges from +1 to −3 were calculated, in a supercell of 78 atoms whose images lie 9.7 Å apart. There, at one mean-value k-point, away from Γ, VASP relaxed 18 defect structures with PBEsol, and then, with r²SCAN, the best at each charge that the defect held. A relaxation stops, often at its first step in the second functional, once it is predicted to gain under 4 meV more in the first or 8 meV in the second, and that gain is counted. One that runs out of steps may have up to 50 meV left. The size correction (after Kumagai and Oba) uses a static permittivity of 4.6 to 5.1 by axis.", "Only the nearest neighbours are listed, so longer bonds may be left out.", "The remaining notes are on the crystal's structure and ground state.", "The gap in r²SCAN is typically 20 to 30% too narrow, by our tests."], "caution": "Some of these results are doubtful; see the notes after them.", "structure": {"cell": {"a": 4.351, "c": 6.66}, "sites": [["B", "2a", 0, 0, 0], ["P", "2c", 0, 0.5, 0.25], ["O", "8g", 0.1387, 0.2414, 0.1231]], "relaxed_in": "r²SCAN", "starting_structure": "a measured one from the Crystallography Open Database"}, "values": {"host_band_gap_eV": 9.52, "stable_charges": [1, -1, -2, -3], "transition_levels": [{"charges": "+1/-1", "above_valence_band_eV": 6.62, "below_conduction_band_eV": 2.89}, {"charges": "-1/-2", "above_valence_band_eV": 8.36, "below_conduction_band_eV": 1.16}, {"charges": "-2/-3", "above_valence_band_eV": 9.05, "below_conduction_band_eV": 0.46}]}, "ground_state": {"method": "r²SCAN", "program": "our DFT code", "energy_above_hull_meV_per_atom": 0, "magnetic_order": "none"}, "notes_on_the_results": {"notes": ["VASP then ran HSE06 on five of the defect's structures and on the perfect cell, with the atoms held. Those are the states that were stable in r²SCAN or might become so, and the hybrid hasn't tested any other charge. The valence-band top is the perfect cell's highest level, moved by r²SCAN's step from its k-point to the true top, and the gap of 9.5 eV is HSE06's by our DFT code.", "As the Fermi level rises through the gap, the defect's charge goes from +1 to −1, then −2, then −3. (+1/−1) lies 6.62 eV above the valence-band top and 2.89 eV below the conduction-band bottom. It takes more than one electron at once (negative U), and there the charge 0 lies 0.69 eV higher. (−1/−2) lies 8.36 eV above the valence-band top and 1.16 eV below the conduction-band bottom. (−2/−3) lies 9.05 eV above the valence-band top and 0.46 eV below the conduction-band bottom.", "Counting from the valence-band top, the study from r²SCAN's energies, in the same gap, has (+1/−1) at 6.59 eV; (−1/−2) at 8.32 eV; (−2/−3) at 9.04 eV.", "At a charge of +1, it has 4 O at 1.61 Å, where B had 4 O at 1.46 Å. At a charge of −1, it has 4 O at 1.63 to 1.75 Å, where B had 4 O at 1.46 Å, and lies 0.5 Å off the site, and one O atom has moved 1.0 Å off its site. At a charge of −2, with one unpaired electron and 60% of the atoms' spin on one Si and one P, it has 4 O at 1.68 to 1.91 Å, where B had 4 O at 1.46 Å, and lies 0.5 Å off the site, and one O atom has moved 1.6 Å off its site. At a charge of −3, it has 4 O at 1.76 to 1.85 Å and 1 P at 2.14 Å, where B had 4 O at 1.46 Å, and lies 0.3 Å off the site, and 2 O atoms have moved 0.8 Å off their sites.", "In the study in r²SCAN, the last electron at a charge of −2 and −3 is bound hardly more deeply, if at all, than one that traps itself in the perfect crystal, which gains 1.91 eV with its self-interaction avoided. So it may belong or pass to the host, and those charges may not be stable. HSE06 often makes so wide a gap too narrow, by a few tenths of an eV or, in the widest, by over 2 eV, so levels may lie further from one edge or both than is given, and one just inside the true gap may be missed."]}, "run_times": {"this_property": ["Our DFT code, r²SCAN single point (6 atoms, 144 k-points): 3 s on 4 vCPUs (AMD EPYC).", "Our DFT code, HSE06 single point with band energies (6 atoms, 75 k-points, bands at 4 k-points): 16 s on 16 vCPUs (AMD EPYC).", "Our DFT code, r²SCAN single point with band energies (6 atoms, 7×7×7 k-mesh, bands at 4 k-points): 8 s on 4 vCPUs (AMD EPYC).", "Our DFT code, r²SCAN DFPT Γ-point phonons, permittivity and Born charges with their ground state (6 atoms, 144 k-points, further k-points of its own for the field's response): 12 s on 4 vCPUs (AMD EPYC).", "pydefect, finite-size charge corrections, 23 runs: 2 to 3 s each on 4 vCPUs (AMD EPYC), summing to 47 s.", "Its runs, timed or not, include those on the perfect crystal, and the semilocal search for the defect's structures."]}}